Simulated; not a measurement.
{"material": "amorphous Si₀.₉Zn₀.₁O₁.₉ on 4H-SiC", "family": "amorphous insulators on GaN and silicon carbide", "design": {"channel": "4H-SiC", "host": "Si", "guest": "Zn", "share": 0.1, "nitrogen": 0}, "what": "one periodic stack of amorphous Si₀.₉Zn₀.₁O₁.₉ and 4H-SiC(0001), with two interfaces", "formula": "Zn4C120H24O84Si154", "method": "Quenched from the melt with the learned potential PET-MAD, and partly relaxed in r²SCAN with the channel's inner planes held. The barriers use this stack's line-up, HSE06 edges for the channel, and dielectric-dependent PBE0 edges for the vibrating glass. The channel is two mirrored halves, whose backs are capped with hydrogen and face each other across a gap.", "check_against_measurements": {"summary": "Barriers for holes were compared with 18 photoemission values from three groups, mostly of simple oxides on GaN. A change of insulator within one group's values was 0.63 eV off, against 1.03 eV for predicting no change, but among the metal oxides alone it was hardly better than predicting no change. Barriers for electrons failed the same check (1.6 eV off, no better than no change), and oxynitrides, the interface's own dipole and the other properties are unchecked.", "properties": {"barrier for holes": {"bar": "missed, with an error in a change of 0.63 eV, where 0.5 was allowed and predicting no change gives 1.03", "least_change_taken_as_resolved": "0.65 eV"}}, "failed": {"barrier for electrons": "an error in a change of 1.63 eV, against a bar of 0.50 and 1.60 for predicting no change"}}, "known_limit": "Against 12 measured cases on GaN and SiC, ten of this method's conduction edges were within about 0.8 eV, as often high as low. MgO's was about 3 eV too low, and that of an oxide of Al and Ti 1.5 eV too high. So a change in the barrier for electrons between insulators was no better than predicting none.", "caveats": ["By our own rule, a cell is partly crystallised if its cations' strongest Bragg peak is over half a perfect crystal's. Glassy ones have 0.15 to 0.4 of it, and some lie between.", "The hybrid's gaps of these glasses can miss those of real films by about 2 eV either way. Silica's is 9.9 eV against a measured 8.9 (Afanas'ev and Stesmans, 2000), and MgO's barriers on GaN are 2.3 eV for holes and 0.1 for electrons, against a measured 1.2 and 2.8 (Supardan and colleagues, 2019)."], "against_photoemission": "This very pair wasn't compared. In the check's SiO₂ on 4H-SiC, the insulator's conduction edge over the channel's valence edge is 0.13 eV above one group's measured value, and the barrier for holes is 0.88 eV above one group's measured value. This design may miss by another amount.", "quench_ps": 13.8, "partly_crystallised": false, "strongest_bragg_peak_of_the_cations": 0.183, "barriers_ev": {"electrons": 2.265, "holes": 3.496}, "r2scan_gap_at_one_k_point_ev": 2.743, "largest_force_left_ev_angstrom": 0.067, "structure_from_learned_potential": {"lattice_angstrom": [[9.228, 5.328, 0.0], [-9.228, 5.328, 0.0], [0.0, 0.0, 45.154]], "sites_fractional": [["Si", 0.0007, 0.5034, 0.6062], ["Si", 0.1721, 0.8374, 0.608], ["Si", 0.0009, 0.005, 0.6122], ["Si", 0.1738, 0.343, 0.6086], ["Si", 0.3366, 0.6765, 0.6079], ["Si", 0.3372, 0.1696, 0.6102], ["Si", 0.5021, 0.5034, 0.6048], ["Si", 0.6659, 0.8308, 0.6046], ["Si", 0.5054, 1.0, 0.6051], ["Si", 0.6691, 0.3371, 0.6054], ["Si", 0.8337, 0.6692, 0.6064], ["Si", 0.8361, 0.1747, 0.606], ["C", 0.1673, 0.6695, 0.5933], ["C", 0.3377, 0.0042, 0.5938], ["C", 0.1687, 0.1698, 0.5963], ["C", 0.3362, 0.5073, 0.5933], ["C", 0.5027, 0.8344, 0.5913], ["C", 0.4998, 0.3339, 0.5935], ["C", 0.6697, 0.6685, 0.5908], ["C", 0.8354, 0.0038, 0.5951], ["C", 0.6686, 0.1693, 0.592], ["C", 0.8353, 0.5044, 0.5921], ["C", 0.0034, 0.8392, 0.5957], ["C", 0.0047, 0.3375, 0.5931], ["Si", 0.1666, 0.6671, 0.5514], ["Si", 0.3338, 0.0011, 0.5516], ["Si", 0.1667, 0.1667, 0.5527], ["Si", 0.3333, 0.5015, 0.5514], ["Si", 0.5, 0.8328, 0.5503], ["Si", 0.4993, 0.3325, 0.5513], ["Si", 0.667, 0.6667, 0.5501], ["Si", 0.8344, 0.001, 0.5518], ["Si", 0.6668, 0.1668, 0.5506], ["Si", 0.8337, 0.5011, 0.5507], ["Si", 0.0009, 0.8351, 0.5523], ["Si", 0.0012, 0.3341, 0.5512], ["C", 0.1667, 0.5, 0.5373], ["C", 0.3333, 0.8333, 0.5373], ["C", 0.1667, 1.0, 0.5373], ["C", 0.3333, 0.3333, 0.5373], ["C", 0.5, 0.6667, 0.5373], ["C", 0.5, 0.1667, 0.5373], ["C", 0.6667, 0.5, 0.5373], ["C", 0.8333, 0.8333, 0.5373], ["C", 0.6667, 1.0, 0.5373], ["C", 0.8333, 0.3333, 0.5373], ["C", 0.0, 0.6667, 0.5373], ["C", 0.0, 0.1667, 0.5373], ["Si", 0.1667, 0.5, 0.4954], ["Si", 0.3333, 0.8333, 0.4954], ["Si", 0.1667, 1.0, 0.4954], ["Si", 0.3333, 0.3333, 0.4954], ["Si", 0.5, 0.6667, 0.4954], ["Si", 0.5, 0.1667, 0.4954], ["Si", 0.6667, 0.5, 0.4954], ["Si", 0.8333, 0.8333, 0.4954], ["Si", 0.6667, 1.0, 0.4954], ["Si", 0.8333, 0.3333, 0.4954], ["Si", 0.0, 0.6667, 0.4954], ["Si", 0.0, 0.1667, 0.4954], ["C", 0.1667, 0.6667, 0.4814], ["C", 0.3333, 0.0, 0.4814], ["C", 0.1667, 0.1667, 0.4814], ["C", 0.3333, 0.5, 0.4814], ["C", 0.5, 0.8333, 0.4814], ["C", 0.5, 0.3333, 0.4814], ["C", 0.6667, 0.6667, 0.4814], ["C", 0.8333, 0.0, 0.4814], ["C", 0.6667, 0.1667, 0.4814], ["C", 0.8333, 0.5, 0.4814], ["C", 0.0, 0.8333, 0.4814], ["C", 0.0, 0.3333, 0.4814], ["Si", 0.1667, 0.6667, 0.4396], ["Si", 0.3333, 0.0, 0.4396], ["Si", 0.1667, 0.1667, 0.4396], ["Si", 0.3333, 0.5, 0.4396], ["Si", 0.5, 0.8333, 0.4396], ["Si", 0.5, 0.3333, 0.4396], ["Si", 0.6667, 0.6667, 0.4396], ["Si", 0.8333, 0.0, 0.4396], ["Si", 0.6667, 0.1667, 0.4396], ["Si", 0.8333, 0.5, 0.4396], ["Si", 0.0, 0.8333, 0.4396], ["Si", 0.0, 0.3333, 0.4396], ["C", 1.0, 0.5, 0.4258], ["C", 0.1667, 0.8333, 0.4258], ["C", 0.0, 0.0, 0.4258], ["C", 0.1667, 0.3333, 0.4258], ["C", 0.3333, 0.6667, 0.4258], ["C", 0.3333, 0.1667, 0.4258], ["C", 0.5, 0.5, 0.4258], ["C", 0.6667, 0.8333, 0.4258], ["C", 0.5, 1.0, 0.4258], ["C", 0.6667, 0.3333, 0.4258], ["C", 0.8333, 0.6667, 0.4258], ["C", 0.8333, 0.1667, 0.4258], ["Si", 1.0, 0.5, 0.3839], ["Si", 0.1667, 0.8333, 0.3839], ["Si", 0.0, 0.0, 0.3839], ["Si", 0.1667, 0.3333, 0.3839], ["Si", 0.3333, 0.6667, 0.3839], ["Si", 0.3333, 0.1667, 0.3839], ["Si", 0.5, 0.5, 0.3839], ["Si", 0.6667, 0.8333, 0.3839], ["Si", 0.5, 1.0, 0.3839], ["Si", 0.6667, 0.3333, 0.3839], ["Si", 0.8333, 0.6667, 0.3839], ["Si", 0.8333, 0.1667, 0.3839], ["C", 0.1667, 0.6667, 0.3699], ["C", 0.3333, 0.0, 0.3699], ["C", 0.1667, 0.1667, 0.3699], ["C", 0.3333, 0.5, 0.3699], ["C", 0.5, 0.8333, 0.3699], ["C", 0.5, 0.3333, 0.3699], ["C", 0.6667, 0.6667, 0.3699], ["C", 0.8333, 0.0, 0.3699], ["C", 0.6667, 0.1667, 0.3699], ["C", 0.8333, 0.5, 0.3699], ["C", 0.0, 0.8333, 0.3699], ["C", 0.0, 0.3333, 0.3699], ["H", 0.1667, 0.6667, 0.3462], ["H", 0.3333, 0.0, 0.3462], ["H", 0.1667, 0.1667, 0.3462], ["H", 0.3333, 0.5, 0.3462], ["H", 0.5, 0.8333, 0.3462], ["H", 0.5, 0.3333, 0.3462], ["H", 0.6667, 0.6667, 0.3462], ["H", 0.8333, 0.0, 0.3462], ["H", 0.6667, 0.1667, 0.3462], ["H", 0.8333, 0.5, 0.3462], ["H", 0.0, 0.8333, 0.3462], ["H", 0.0, 0.3333, 0.3462], ["Si", 0.0016, 0.504, 0.9968], ["Si", 0.167, 0.8398, 0.9997], ["Si", 0.9932, 0.998, 0.9994], ["Si", 0.1662, 0.3345, 0.0011], ["Si", 0.3313, 0.6712, 0.0017], ["Si", 0.3397, 0.1679, 0.9988], ["Si", 0.4891, 0.4995, 0.0004], ["Si", 0.6641, 0.8308, 0.003], ["Si", 0.5083, 0.9979, 0.9995], ["Si", 0.6629, 0.3261, 0.9996], ["Si", 0.8211, 0.6567, 0.9989], ["Si", 0.8399, 0.1705, 0.0011], ["C", 0.1625, 0.6695, 0.0132], ["C", 0.3393, 0.0018, 0.0129], ["C", 0.1673, 0.164, 0.0124], ["C", 0.3283, 0.5019, 0.0154], ["C", 0.499, 0.8327, 0.0157], ["C", 0.5002, 0.3358, 0.0134], ["C", 0.6609, 0.6621, 0.0143], ["C", 0.8323, 0.0006, 0.0151], ["C", 0.6696, 0.1656, 0.0141], ["C", 0.8319, 0.4958, 0.0121], ["C", 0.993, 0.8296, 0.0121], ["C", 0.0025, 0.3395, 0.0137], ["Si", 0.1651, 0.6667, 0.0554], ["Si", 0.3348, 0.0005, 0.0553], ["Si", 0.167, 0.1659, 0.0552], ["Si", 0.3325, 0.5004, 0.0565], ["Si", 0.4997, 0.8336, 0.0566], ["Si", 0.5001, 0.3339, 0.0555], ["Si", 0.6657, 0.6653, 0.056], ["Si", 0.8335, 0.0004, 0.0563], ["Si", 0.667, 0.1663, 0.0558], ["Si", 0.8335, 0.4991, 0.055], ["Si", 0.9983, 0.8324, 0.0551], ["Si", 0.0005, 0.3354, 0.0557], ["C", 0.1667, 0.5, 0.0696], ["C", 0.3333, 0.8333, 0.0696], ["C", 0.1667, 1.0, 0.0696], ["C", 0.3333, 0.3333, 0.0696], ["C", 0.5, 0.6667, 0.0696], ["C", 0.5, 0.1667, 0.0696], ["C", 0.6667, 0.5, 0.0696], ["C", 0.8333, 0.8333, 0.0696], ["C", 0.6667, 1.0, 0.0696], ["C", 0.8333, 0.3333, 0.0696], ["C", 0.0, 0.6667, 0.0696], ["C", 0.0, 0.1667, 0.0696], ["Si", 0.1667, 0.5, 0.1115], ["Si", 0.3333, 0.8333, 0.1115], ["Si", 0.1667, 1.0, 0.1115], ["Si", 0.3333, 0.3333, 0.1115], ["Si", 0.5, 0.6667, 0.1115], ["Si", 0.5, 0.1667, 0.1115], ["Si", 0.6667, 0.5, 0.1115], ["Si", 0.8333, 0.8333, 0.1115], ["Si", 0.6667, 1.0, 0.1115], ["Si", 0.8333, 0.3333, 0.1115], ["Si", 0.0, 0.6667, 0.1115], ["Si", 0.0, 0.1667, 0.1115], ["C", 0.1667, 0.6667, 0.1255], ["C", 0.3333, 0.0, 0.1255], ["C", 0.1667, 0.1667, 0.1255], ["C", 0.3333, 0.5, 0.1255], ["C", 0.5, 0.8333, 0.1255], ["C", 0.5, 0.3333, 0.1255], ["C", 0.6667, 0.6667, 0.1255], ["C", 0.8333, 0.0, 0.1255], ["C", 0.6667, 0.1667, 0.1255], ["C", 0.8333, 0.5, 0.1255], ["C", 0.0, 0.8333, 0.1255], ["C", 0.0, 0.3333, 0.1255], ["Si", 0.1667, 0.6667, 0.1673], ["Si", 0.3333, 0.0, 0.1673], ["Si", 0.1667, 0.1667, 0.1673], ["Si", 0.3333, 0.5, 0.1673], ["Si", 0.5, 0.8333, 0.1673], ["Si", 0.5, 0.3333, 0.1673], ["Si", 0.6667, 0.6667, 0.1673], ["Si", 0.8333, 0.0, 0.1673], ["Si", 0.6667, 0.1667, 0.1673], ["Si", 0.8333, 0.5, 0.1673], ["Si", 0.0, 0.8333, 0.1673], ["Si", 0.0, 0.3333, 0.1673], ["C", 1.0, 0.5, 0.1811], ["C", 0.1667, 0.8333, 0.1811], ["C", 0.0, 0.0, 0.1811], ["C", 0.1667, 0.3333, 0.1811], ["C", 0.3333, 0.6667, 0.1811], ["C", 0.3333, 0.1667, 0.1811], ["C", 0.5, 0.5, 0.1811], ["C", 0.6667, 0.8333, 0.1811], ["C", 0.5, 1.0, 0.1811], ["C", 0.6667, 0.3333, 0.1811], ["C", 0.8333, 0.6667, 0.1811], ["C", 0.8333, 0.1667, 0.1811], ["Si", 1.0, 0.5, 0.223], ["Si", 0.1667, 0.8333, 0.223], ["Si", 0.0, 0.0, 0.223], ["Si", 0.1667, 0.3333, 0.223], ["Si", 0.3333, 0.6667, 0.223], ["Si", 0.3333, 0.1667, 0.223], ["Si", 0.5, 0.5, 0.223], ["Si", 0.6667, 0.8333, 0.223], ["Si", 0.5, 1.0, 0.223], ["Si", 0.6667, 0.3333, 0.223], ["Si", 0.8333, 0.6667, 0.223], ["Si", 0.8333, 0.1667, 0.223], ["C", 0.1667, 0.6667, 0.237], ["C", 0.3333, 0.0, 0.237], ["C", 0.1667, 0.1667, 0.237], ["C", 0.3333, 0.5, 0.237], ["C", 0.5, 0.8333, 0.237], ["C", 0.5, 0.3333, 0.237], ["C", 0.6667, 0.6667, 0.237], ["C", 0.8333, 0.0, 0.237], ["C", 0.6667, 0.1667, 0.237], ["C", 0.8333, 0.5, 0.237], ["C", 0.0, 0.8333, 0.237], ["C", 0.0, 0.3333, 0.237], ["H", 0.1667, 0.6667, 0.2607], ["H", 0.3333, 0.0, 0.2607], ["H", 0.1667, 0.1667, 0.2607], ["H", 0.3333, 0.5, 0.2607], ["H", 0.5, 0.8333, 0.2607], ["H", 0.5, 0.3333, 0.2607], ["H", 0.6667, 0.6667, 0.2607], ["H", 0.8333, 0.0, 0.2607], ["H", 0.6667, 0.1667, 0.2607], ["H", 0.8333, 0.5, 0.2607], ["H", 0.0, 0.8333, 0.2607], ["H", 0.0, 0.3333, 0.2607], ["Si", 0.1577, 0.8546, 0.9291], ["O", 0.9982, 0.9681, 0.7117], ["O", 0.3572, 0.4248, 0.6935], ["Si", 0.4644, 0.808, 0.8093], ["Si", 0.9938, 0.4829, 0.8069], ["Si", 0.801, 0.033, 0.8151], ["O", 0.6567, 0.8254, 0.9672], ["O", 0.6395, 0.6443, 0.6894], ["O", 0.0267, 0.6396, 0.7176], ["O", 0.4313, 0.2874, 0.7707], ["Zn", 0.1026, 0.7462, 0.7586], ["O", 0.2927, 0.2881, 0.9196], ["O", 0.4288, 0.2479, 0.8545], ["O", 0.3043, 0.642, 0.8732], ["O", 0.7566, 0.0055, 0.925], ["O", 0.1755, 0.8728, 0.9645], ["O", 0.1621, 0.1794, 0.7545], ["Zn", 0.6689, 0.9924, 0.6631], ["O", 0.9765, 0.4849, 0.6423], ["O", 0.0195, 0.1469, 0.9154], ["Si", 0.5926, 0.4217, 0.7647], ["Si", 0.2438, 0.8762, 0.8427], ["O", 0.9911, 0.0069, 0.6486], ["Si", 0.7568, 0.5525, 0.8232], ["O", 0.5575, 0.4169, 0.9285], ["O", 0.3957, 0.0058, 0.6822], ["Si", 0.5105, 0.256, 0.9404], ["Si", 0.7246, 0.6931, 0.8757], ["O", 0.6607, 0.1937, 0.7987], ["O", 0.4498, 0.7687, 0.7748], ["Si", 0.9611, 0.0428, 0.684], ["O", 0.6289, 0.9165, 0.8206], ["O", 0.7141, 0.1541, 0.7405], ["Si", 0.4189, 0.6068, 0.8569], ["O", 0.5094, 0.9769, 0.6413], ["Si", 0.3842, 0.1518, 0.6811], ["O", 0.8824, 0.8276, 0.8666], ["O", 0.2942, 0.5327, 0.923], ["O", 0.8229, 0.3427, 0.6912], ["O", 0.2613, 0.7886, 0.9195], ["O", 0.1348, 0.9334, 0.8316], ["Zn", 0.626, 0.2094, 0.7142], ["Si", 0.134, 0.5816, 0.8667], ["O", 0.3424, 0.7114, 0.6431], ["O", 0.9703, 0.0001, 0.9633], ["O", 0.5025, 0.8024, 0.9199], ["O", 0.1663, 0.9368, 0.7518], ["Si", 0.1474, 0.0478, 0.7316], ["O", 0.9153, 0.9805, 0.8212], ["O", 0.1265, 0.7257, 0.8588], ["O", 0.5818, 0.7049, 0.8693], ["O", 0.5388, 0.9909, 0.9635], ["O", 0.782, 0.6235, 0.9637], ["Si", 0.1609, 0.1431, 0.9044], ["Si", 0.7788, 0.2038, 0.7723], ["O", 0.3167, 0.4636, 0.7702], ["Si", 0.1954, 0.3732, 0.6801], ["O", 0.1391, 0.4765, 0.6937], ["O", 0.6355, 0.2042, 0.8607], ["O", 0.3491, 0.8603, 0.8187], ["Si", 0.3607, 0.6214, 0.7555], ["Si", 0.9602, 0.8681, 0.834], ["O", 0.193, 0.3723, 0.644], ["O", 0.689, 0.3386, 0.6412], ["O", 0.0769, 0.4766, 0.8373], ["Si", 0.6596, 0.6594, 0.6546], ["O", 0.7956, 0.9947, 0.6888], ["Si", 0.3389, 0.6991, 0.9304], ["O", 0.6591, 0.8055, 0.6412], ["Si", 0.6118, 0.9121, 0.9439], ["Si", 0.284, 0.2959, 0.7765], ["O", 0.368, 0.1779, 0.9625], ["Si", 0.3349, 0.852, 0.6623], ["Si", 0.7299, 0.2422, 0.8314], ["O", 0.0034, 0.7129, 0.9226], ["O", 0.4528, 0.6547, 0.7254], ["O", 0.6431, 0.2917, 0.9639], ["O", 0.5735, 0.5123, 0.7383], ["O", 0.5339, 0.2841, 0.6928], ["O", 0.7004, 0.5514, 0.8564], ["O", 0.197, 0.8457, 0.6438], ["O", 0.7308, 0.6748, 0.9107], ["O", 0.1705, 0.3371, 0.9649], ["O", 0.2648, 0.1291, 0.7054], ["Si", 0.3082, 0.4134, 0.9424], ["O", 0.2489, 0.2624, 0.8122], ["O", 0.3436, 0.1746, 0.6464], ["Si", 0.7214, 0.5493, 0.9315], ["O", 0.8032, 0.4633, 0.92], ["O", 0.4885, 0.1634, 0.9103], ["O", 0.0721, 0.2141, 0.6889], ["O", 0.4482, 0.4931, 0.9651], ["O", 0.8077, 0.6668, 0.6427], ["O", 0.9333, 0.3546, 0.7826], ["Zn", 0.8466, 0.4782, 0.7217], ["Si", 0.8321, 0.3468, 0.6565], ["O", 0.1661, 0.1631, 0.8687], ["O", 0.011, 0.5166, 0.9595], ["O", 0.8302, 0.1976, 0.6427], ["O", 0.2145, 0.6203, 0.7448], ["O", 0.287, 0.7586, 0.693], ["O", 0.5193, 0.5192, 0.6406], ["O", 0.3572, 0.9847, 0.8673], ["O", 0.0623, 0.6385, 0.7938], ["O", 0.1683, 0.9973, 0.9135], ["O", 0.6375, 0.4991, 0.7978], ["Si", 0.5011, 0.5481, 0.7106], ["O", 0.3541, 0.4364, 0.8589], ["Si", 0.9093, 0.0855, 0.9426], ["Si", 0.1661, 0.6214, 0.71], ["Si", 0.9745, 0.5475, 0.9253], ["O", 0.723, 0.3986, 0.7542], ["O", 0.8248, 0.4342, 0.8259], ["O", 0.8362, 0.1757, 0.8359], ["O", 0.0455, 0.5087, 0.8973], ["Si", 0.2958, 0.275, 0.8467], ["O", 0.8801, 0.7155, 0.8156], ["Si", 0.4753, 0.1511, 0.8741], ["O", 0.821, 0.0812, 0.7813], ["O", 0.3323, 0.6918, 0.9664], ["O", 0.8701, 0.1801, 0.9655], ["O", 0.4178, 0.6513, 0.8232]]}, "structure_after_r2scan": {"lattice_angstrom": [[9.228, 5.328, 0.0], [-9.228, 5.328, 0.0], [0.0, 0.0, 45.154]], "sites_fractional": [["Si", 0.9997, 0.5014, 0.6062], ["Si", 0.1711, 0.8354, 0.6079], ["Si", 0.0002, 0.003, 0.6119], ["Si", 0.1728, 0.3409, 0.6084], ["Si", 0.3357, 0.6743, 0.6076], ["Si", 0.3368, 0.1676, 0.6102], ["Si", 0.5011, 0.5016, 0.6048], ["Si", 0.6649, 0.829, 0.6046], ["Si", 0.5043, 0.9983, 0.6052], ["Si", 0.6685, 0.3356, 0.6054], ["Si", 0.8328, 0.6675, 0.6064], ["Si", 0.8352, 0.1726, 0.6058], ["C", 0.1661, 0.6675, 0.5932], ["C", 0.3368, 0.0026, 0.5938], ["C", 0.1684, 0.1684, 0.5963], ["C", 0.3353, 0.5053, 0.5933], ["C", 0.5022, 0.8331, 0.5913], ["C", 0.4994, 0.3325, 0.5935], ["C", 0.6687, 0.6669, 0.5908], ["C", 0.8345, 0.0021, 0.595], ["C", 0.6676, 0.1678, 0.592], ["C", 0.8347, 0.5032, 0.5921], ["C", 0.0026, 0.8375, 0.5957], ["C", 0.0041, 0.3358, 0.5931], ["Si", 0.1663, 0.6665, 0.5514], ["Si", 0.3338, 0.0008, 0.5517], ["Si", 0.1667, 0.1664, 0.5528], ["Si", 0.3333, 0.5013, 0.5514], ["Si", 0.5, 0.8326, 0.5504], ["Si", 0.4993, 0.3323, 0.5514], ["Si", 0.6669, 0.6665, 0.5501], ["Si", 0.8341, 0.0007, 0.5518], ["Si", 0.6664, 0.1664, 0.5507], ["Si", 0.8336, 0.501, 0.5508], ["Si", 0.0008, 0.8346, 0.5523], ["Si", 0.0012, 0.3338, 0.5513], ["C", 0.1667, 0.5, 0.5373], ["C", 0.3333, 0.8333, 0.5373], ["C", 0.1667, 1.0, 0.5373], ["C", 0.3333, 0.3333, 0.5373], ["C", 0.5, 0.6667, 0.5373], ["C", 0.5, 0.1667, 0.5373], ["C", 0.6667, 0.5, 0.5373], ["C", 0.8333, 0.8333, 0.5373], ["C", 0.6667, 1.0, 0.5373], ["C", 0.8333, 0.3333, 0.5373], ["C", 0.0, 0.6667, 0.5373], ["C", 0.0, 0.1667, 0.5373], ["Si", 0.1667, 0.5, 0.4954], ["Si", 0.3333, 0.8333, 0.4954], ["Si", 0.1667, 1.0, 0.4954], ["Si", 0.3333, 0.3333, 0.4954], ["Si", 0.5, 0.6667, 0.4954], ["Si", 0.5, 0.1667, 0.4954], ["Si", 0.6667, 0.5, 0.4954], ["Si", 0.8333, 0.8333, 0.4954], ["Si", 0.6667, 1.0, 0.4954], ["Si", 0.8333, 0.3333, 0.4954], ["Si", 0.0, 0.6667, 0.4954], ["Si", 0.0, 0.1667, 0.4954], ["C", 0.1667, 0.6667, 0.4814], ["C", 0.3333, 0.0, 0.4814], ["C", 0.1667, 0.1667, 0.4814], ["C", 0.3333, 0.5, 0.4814], ["C", 0.5, 0.8333, 0.4814], ["C", 0.5, 0.3333, 0.4814], ["C", 0.6667, 0.6667, 0.4814], ["C", 0.8333, 0.0, 0.4814], ["C", 0.6667, 0.1667, 0.4814], ["C", 0.8333, 0.5, 0.4814], ["C", 0.0, 0.8333, 0.4814], ["C", 0.0, 0.3333, 0.4814], ["Si", 0.1667, 0.6667, 0.4396], ["Si", 0.3333, 0.0, 0.4396], ["Si", 0.1667, 0.1667, 0.4396], ["Si", 0.3333, 0.5, 0.4396], ["Si", 0.5, 0.8333, 0.4396], ["Si", 0.5, 0.3333, 0.4396], ["Si", 0.6667, 0.6667, 0.4396], ["Si", 0.8333, 0.0, 0.4396], ["Si", 0.6667, 0.1667, 0.4396], ["Si", 0.8333, 0.5, 0.4396], ["Si", 0.0, 0.8333, 0.4396], ["Si", 0.0, 0.3333, 0.4396], ["C", 1.0, 0.5, 0.4258], ["C", 0.1667, 0.8333, 0.4258], ["C", 0.0, 0.0, 0.4258], ["C", 0.1667, 0.3333, 0.4258], ["C", 0.3333, 0.6667, 0.4258], ["C", 0.3333, 0.1667, 0.4258], ["C", 0.5, 0.5, 0.4258], ["C", 0.6667, 0.8333, 0.4258], ["C", 0.5, 1.0, 0.4258], ["C", 0.6667, 0.3333, 0.4258], ["C", 0.8333, 0.6667, 0.4258], ["C", 0.8333, 0.1667, 0.4258], ["Si", 1.0, 0.5, 0.3839], ["Si", 0.1667, 0.8333, 0.3839], ["Si", 0.0, 0.0, 0.3839], ["Si", 0.1667, 0.3333, 0.3839], ["Si", 0.3333, 0.6667, 0.3839], ["Si", 0.3333, 0.1667, 0.3839], ["Si", 0.5, 0.5, 0.3839], ["Si", 0.6667, 0.8333, 0.3839], ["Si", 0.5, 1.0, 0.3839], ["Si", 0.6667, 0.3333, 0.3839], ["Si", 0.8333, 0.6667, 0.3839], ["Si", 0.8333, 0.1667, 0.3839], ["C", 0.1667, 0.6667, 0.3699], ["C", 0.3333, 0.0, 0.3699], ["C", 0.1667, 0.1667, 0.3699], ["C", 0.3333, 0.5, 0.3699], ["C", 0.5, 0.8333, 0.3699], ["C", 0.5, 0.3333, 0.3699], ["C", 0.6667, 0.6667, 0.3699], ["C", 0.8333, 0.0, 0.3699], ["C", 0.6667, 0.1667, 0.3699], ["C", 0.8333, 0.5, 0.3699], ["C", 0.0, 0.8333, 0.3699], ["C", 0.0, 0.3333, 0.3699], ["H", 0.1667, 0.6667, 0.3462], ["H", 0.3333, 0.0, 0.3462], ["H", 0.1667, 0.1667, 0.3462], ["H", 0.3333, 0.5, 0.3462], ["H", 0.5, 0.8333, 0.3462], ["H", 0.5, 0.3333, 0.3462], ["H", 0.6667, 0.6667, 0.3462], ["H", 0.8333, 0.0, 0.3462], ["H", 0.6667, 0.1667, 0.3462], ["H", 0.8333, 0.5, 0.3462], ["H", 0.0, 0.8333, 0.3462], ["H", 0.0, 0.3333, 0.3462], ["Si", 0.0006, 0.5015, 0.997], ["Si", 0.1658, 0.837, 0.9996], ["Si", 0.9922, 0.9959, 0.9993], ["Si", 0.1653, 0.3324, 0.001], ["Si", 0.3306, 0.6689, 0.0017], ["Si", 0.3382, 0.1654, 0.9988], ["Si", 0.4885, 0.4969, 0.0004], ["Si", 0.6632, 0.8289, 0.0027], ["Si", 0.507, 0.9956, 0.9995], ["Si", 0.6617, 0.324, 0.9996], ["Si", 0.8203, 0.6546, 0.9988], ["Si", 0.8386, 0.1683, 0.001], ["C", 0.1621, 0.6676, 0.0131], ["C", 0.3377, 0.9994, 0.0128], ["C", 0.1663, 0.1623, 0.0123], ["C", 0.3277, 0.5, 0.0152], ["C", 0.4983, 0.8307, 0.0156], ["C", 0.4992, 0.3336, 0.0135], ["C", 0.6605, 0.6606, 0.0141], ["C", 0.8311, 0.9985, 0.015], ["C", 0.6687, 0.1638, 0.014], ["C", 0.831, 0.494, 0.0121], ["C", 0.9923, 0.8277, 0.012], ["C", 0.0015, 0.3372, 0.0137], ["Si", 0.165, 0.6664, 0.0554], ["Si", 0.3348, 0.0, 0.0552], ["Si", 0.1668, 0.1655, 0.0551], ["Si", 0.3323, 0.5002, 0.0563], ["Si", 0.4995, 0.8332, 0.0565], ["Si", 0.4999, 0.3335, 0.0555], ["Si", 0.6654, 0.665, 0.0559], ["Si", 0.8331, 0.9999, 0.0562], ["Si", 0.667, 0.1659, 0.0557], ["Si", 0.8333, 0.4986, 0.0549], ["Si", 0.9979, 0.8319, 0.0549], ["Si", 0.0004, 0.335, 0.0556], ["C", 0.1667, 0.5, 0.0696], ["C", 0.3333, 0.8333, 0.0696], ["C", 0.1667, 1.0, 0.0696], ["C", 0.3333, 0.3333, 0.0696], ["C", 0.5, 0.6667, 0.0696], ["C", 0.5, 0.1667, 0.0696], ["C", 0.6667, 0.5, 0.0696], ["C", 0.8333, 0.8333, 0.0696], ["C", 0.6667, 1.0, 0.0696], ["C", 0.8333, 0.3333, 0.0696], ["C", 0.0, 0.6667, 0.0696], ["C", 0.0, 0.1667, 0.0696], ["Si", 0.1667, 0.5, 0.1115], ["Si", 0.3333, 0.8333, 0.1115], ["Si", 0.1667, 1.0, 0.1115], ["Si", 0.3333, 0.3333, 0.1115], ["Si", 0.5, 0.6667, 0.1115], ["Si", 0.5, 0.1667, 0.1115], ["Si", 0.6667, 0.5, 0.1115], ["Si", 0.8333, 0.8333, 0.1115], ["Si", 0.6667, 1.0, 0.1115], ["Si", 0.8333, 0.3333, 0.1115], ["Si", 0.0, 0.6667, 0.1115], ["Si", 0.0, 0.1667, 0.1115], ["C", 0.1667, 0.6667, 0.1255], ["C", 0.3333, 0.0, 0.1255], ["C", 0.1667, 0.1667, 0.1255], ["C", 0.3333, 0.5, 0.1255], ["C", 0.5, 0.8333, 0.1255], ["C", 0.5, 0.3333, 0.1255], ["C", 0.6667, 0.6667, 0.1255], ["C", 0.8333, 0.0, 0.1255], ["C", 0.6667, 0.1667, 0.1255], ["C", 0.8333, 0.5, 0.1255], ["C", 0.0, 0.8333, 0.1255], ["C", 0.0, 0.3333, 0.1255], ["Si", 0.1667, 0.6667, 0.1673], ["Si", 0.3333, 0.0, 0.1673], ["Si", 0.1667, 0.1667, 0.1673], ["Si", 0.3333, 0.5, 0.1673], ["Si", 0.5, 0.8333, 0.1673], ["Si", 0.5, 0.3333, 0.1673], ["Si", 0.6667, 0.6667, 0.1673], ["Si", 0.8333, 0.0, 0.1673], ["Si", 0.6667, 0.1667, 0.1673], ["Si", 0.8333, 0.5, 0.1673], ["Si", 0.0, 0.8333, 0.1673], ["Si", 0.0, 0.3333, 0.1673], ["C", 1.0, 0.5, 0.1811], ["C", 0.1667, 0.8333, 0.1811], ["C", 0.0, 0.0, 0.1811], ["C", 0.1667, 0.3333, 0.1811], ["C", 0.3333, 0.6667, 0.1811], ["C", 0.3333, 0.1667, 0.1811], ["C", 0.5, 0.5, 0.1811], ["C", 0.6667, 0.8333, 0.1811], ["C", 0.5, 1.0, 0.1811], ["C", 0.6667, 0.3333, 0.1811], ["C", 0.8333, 0.6667, 0.1811], ["C", 0.8333, 0.1667, 0.1811], ["Si", 1.0, 0.5, 0.223], ["Si", 0.1667, 0.8333, 0.223], ["Si", 0.0, 0.0, 0.223], ["Si", 0.1667, 0.3333, 0.223], ["Si", 0.3333, 0.6667, 0.223], ["Si", 0.3333, 0.1667, 0.223], ["Si", 0.5, 0.5, 0.223], ["Si", 0.6667, 0.8333, 0.223], ["Si", 0.5, 1.0, 0.223], ["Si", 0.6667, 0.3333, 0.223], ["Si", 0.8333, 0.6667, 0.223], ["Si", 0.8333, 0.1667, 0.223], ["C", 0.1667, 0.6667, 0.237], ["C", 0.3333, 0.0, 0.237], ["C", 0.1667, 0.1667, 0.237], ["C", 0.3333, 0.5, 0.237], ["C", 0.5, 0.8333, 0.237], ["C", 0.5, 0.3333, 0.237], ["C", 0.6667, 0.6667, 0.237], ["C", 0.8333, 0.0, 0.237], ["C", 0.6667, 0.1667, 0.237], ["C", 0.8333, 0.5, 0.237], ["C", 0.0, 0.8333, 0.237], ["C", 0.0, 0.3333, 0.237], ["H", 0.1667, 0.6667, 0.2607], ["H", 0.3333, 0.0, 0.2607], ["H", 0.1667, 0.1667, 0.2607], ["H", 0.3333, 0.5, 0.2607], ["H", 0.5, 0.8333, 0.2607], ["H", 0.5, 0.3333, 0.2607], ["H", 0.6667, 0.6667, 0.2607], ["H", 0.8333, 0.0, 0.2607], ["H", 0.6667, 0.1667, 0.2607], ["H", 0.8333, 0.5, 0.2607], ["H", 0.0, 0.8333, 0.2607], ["H", 0.0, 0.3333, 0.2607], ["Si", 0.1554, 0.8482, 0.9289], ["O", 0.9988, 0.9607, 0.7109], ["O", 0.355, 0.4188, 0.6931], ["Si", 0.4616, 0.7961, 0.8094], ["Si", 0.9908, 0.4705, 0.8068], ["Si", 0.7981, 0.02, 0.8153], ["O", 0.6551, 0.8228, 0.9669], ["O", 0.6375, 0.6394, 0.6894], ["O", 0.0246, 0.6343, 0.7175], ["O", 0.4283, 0.2788, 0.7705], ["Zn", 0.1044, 0.7391, 0.7589], ["O", 0.2904, 0.2828, 0.9195], ["O", 0.4239, 0.2344, 0.8541], ["O", 0.3018, 0.6315, 0.8728], ["O", 0.7549, 0.0029, 0.9247], ["O", 0.1723, 0.8666, 0.9642], ["O", 0.1587, 0.1693, 0.7545], ["Zn", 0.6704, 0.9933, 0.6628], ["O", 0.975, 0.4813, 0.6424], ["O", 0.0175, 0.1424, 0.9153], ["Si", 0.5893, 0.4124, 0.7641], ["Si", 0.2423, 0.8654, 0.843], ["O", 0.9905, 0.0034, 0.6483], ["Si", 0.7554, 0.5413, 0.8229], ["O", 0.5559, 0.4104, 0.9278], ["O", 0.3927, 0.9985, 0.6825], ["Si", 0.5082, 0.2503, 0.9404], ["Si", 0.7222, 0.6814, 0.8753], ["O", 0.6578, 0.1805, 0.7986], ["O", 0.4459, 0.7585, 0.7748], ["Si", 0.9601, 0.0366, 0.6837], ["O", 0.6262, 0.9036, 0.8206], ["O", 0.7116, 0.1423, 0.7405], ["Si", 0.4164, 0.5957, 0.8568], ["O", 0.5087, 0.9751, 0.6414], ["Si", 0.3835, 0.1457, 0.681], ["O", 0.8804, 0.8153, 0.8663], ["O", 0.297, 0.5296, 0.9228], ["O", 0.8206, 0.3365, 0.6912], ["O", 0.2593, 0.7825, 0.9193], ["O", 0.1338, 0.9229, 0.8316], ["Zn", 0.6241, 0.2037, 0.7152], ["Si", 0.1311, 0.5706, 0.8667], ["O", 0.3415, 0.7087, 0.6428], ["O", 0.968, 0.9965, 0.9632], ["O", 0.5012, 0.8, 0.9197], ["O", 0.1662, 0.9282, 0.7511], ["Si", 0.1465, 0.04, 0.7312], ["O", 0.9131, 0.968, 0.8211], ["O", 0.1238, 0.7145, 0.8587], ["O", 0.5796, 0.6937, 0.869], ["O", 0.5374, 0.9883, 0.9633], ["O", 0.7799, 0.618, 0.9636], ["Si", 0.1585, 0.1373, 0.9045], ["Si", 0.7764, 0.1897, 0.7723], ["O", 0.3122, 0.4539, 0.7699], ["Si", 0.1927, 0.3673, 0.6799], ["O", 0.1356, 0.4695, 0.6937], ["O", 0.6319, 0.1934, 0.8604], ["O", 0.3468, 0.8488, 0.819], ["Si", 0.3569, 0.6123, 0.7553], ["Si", 0.9591, 0.8565, 0.8339], ["O", 0.1904, 0.3682, 0.6439], ["O", 0.6885, 0.3361, 0.6412], ["O", 0.0729, 0.4646, 0.8374], ["Si", 0.6582, 0.6572, 0.6546], ["O", 0.7946, 0.9885, 0.6885], ["Si", 0.3385, 0.6948, 0.9304], ["O", 0.6569, 0.8025, 0.6413], ["Si", 0.6102, 0.9096, 0.9437], ["Si", 0.2809, 0.2867, 0.7763], ["O", 0.366, 0.174, 0.9624], ["Si", 0.3324, 0.8462, 0.6621], ["Si", 0.7269, 0.2297, 0.8312], ["O", 0.002, 0.7063, 0.9219], ["O", 0.4497, 0.6471, 0.7254], ["O", 0.6406, 0.2884, 0.9639], ["O", 0.5694, 0.5043, 0.7382], ["O", 0.5337, 0.277, 0.6929], ["O", 0.6979, 0.5398, 0.856], ["O", 0.1955, 0.842, 0.6437], ["O", 0.7296, 0.6663, 0.9103], ["O", 0.1696, 0.3347, 0.9647], ["O", 0.2652, 0.1254, 0.7055], ["Si", 0.3077, 0.4088, 0.9424], ["O", 0.2467, 0.2535, 0.8121], ["O", 0.3438, 0.1698, 0.6465], ["Si", 0.7199, 0.5422, 0.9316], ["O", 0.8022, 0.4567, 0.92], ["O", 0.4867, 0.1564, 0.9103], ["O", 0.0708, 0.208, 0.6889], ["O", 0.448, 0.4867, 0.9649], ["O", 0.8057, 0.6643, 0.6426], ["O", 0.9295, 0.3411, 0.7828], ["Zn", 0.8439, 0.4743, 0.7209], ["Si", 0.8307, 0.3432, 0.6565], ["O", 0.1626, 0.1546, 0.8688], ["O", 0.0102, 0.5127, 0.9596], ["O", 0.828, 0.1939, 0.6427], ["O", 0.2118, 0.6132, 0.7446], ["O", 0.2841, 0.7509, 0.6926], ["O", 0.5181, 0.5175, 0.6406], ["O", 0.3553, 0.9734, 0.8677], ["O", 0.0587, 0.6248, 0.7932], ["O", 0.1663, 0.9914, 0.9134], ["O", 0.6381, 0.4893, 0.7971], ["Si", 0.4989, 0.5416, 0.7104], ["O", 0.3529, 0.4259, 0.859], ["Si", 0.9072, 0.0819, 0.9425], ["Si", 0.1632, 0.6151, 0.7098], ["Si", 0.9734, 0.5409, 0.9255], ["O", 0.7166, 0.3866, 0.7527], ["O", 0.8216, 0.4218, 0.8256], ["O", 0.8327, 0.1628, 0.836], ["O", 0.0439, 0.5, 0.8975], ["Si", 0.2925, 0.2646, 0.8466], ["O", 0.8799, 0.7041, 0.8155], ["Si", 0.4725, 0.1407, 0.8742], ["O", 0.8184, 0.0676, 0.7814], ["O", 0.3316, 0.6883, 0.9662], ["O", 0.8693, 0.1775, 0.9653], ["O", 0.415, 0.6388, 0.823]]}, "definitions": "The barrier for holes is the channel's valence edge less the insulator's, and that for electrons is the insulator's conduction edge less the channel's. By our own rule, the glass's valence edge passes over one filled level for every 20 anions, which in oxides usually puts it 0.2 to 0.7 eV under the highest, and with nitrogen can put it further. Its conduction edge passes over up to as many empty levels that are spread over fewer than ten atoms.", "run_times": ["r²SCAN and HSE06 on the channel's crystal (8 atoms): 8 s on 16 vCPUs (Intel Xeon).", "melt, quench and vibrations of the glass with PET-MAD, 6 runs (116 atoms): 1,247 to 2,965 s each on 4 vCPUs (AMD EPYC, Intel Xeon).", "r²SCAN relaxation of the glass in the DFT code, 6 runs (116 atoms): 167 to 259 s each on 16 vCPUs (AMD EPYC, Intel Xeon).", "levels of the glass in the DFT code, once with HSE06 and twice with dielectric-dependent PBE0, 6 runs (116 atoms): 216 to 389 s each on 16 vCPUs (AMD EPYC, Intel Xeon).", "melt and quench of the insulator on the channel with PET-MAD, 10 runs (290 atoms): 1,285 to 1,750 s each on 16 vCPUs (AMD EPYC).", "r²SCAN relaxation of the stack in the DFT code, 10 runs (386 atoms): 127 to 321 s each on 16 vCPUs (AMD EPYC, Intel Xeon)."]}